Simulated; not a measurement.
{"formula": "Nb2Ru", "space_group": "P-3m1", "property": "relaxed structure and formation energy", "method": {"name": "r²SCAN", "program": "dft", "known_error": "On alloys and other crystals with few anions or none in our tests, it missed measured formation enthalpies by 0.05 eV per atom and volumes by 1.5% on average. Its competing phases and elements may have used one too. Put on one zero, their energies agreed within 0.13 meV per atom in nine of ten, but about one magnetic run in fifty ended in another state."}, "notes": ["A learned potential took the relaxation's first steps, and DFT finished it. No distortion of lower symmetry was looked for, except any that an order of spins or orbitals brings, so the crystal may be unstable against one.", "The hull is built from a list of measured and predicted phases of these elements, in the same method. Most of those were relaxed by a learned potential and then loosely by DFT, which in a few left the potential's cell as it was.", "In our tests the cohesive energies of 22 transition metals missed by 0.4 eV per atom on average, and a compound carries its elements' errors in proportion.", "The states at the Fermi level are averaged over about 0.1 eV.", "A label such as Nb1 counts that element's sites, in the structure's order.", "The formation energy is relative to bcc Nb and hcp Ru."], "values": {"formation_energy_eV_per_atom": -0.275, "energy_above_hull_meV_per_atom": 0, "cohesive_energy_eV_per_atom": 6.66, "band_gap_eV": 0.0, "states_at_fermi_level_per_eV_per_atom": 0.42, "unenhanced_sommerfeld_coefficient_mJ_per_K2_per_mol_of_atoms": 1.0, "density_g_per_cm3": 9.71, "volume_Å3_per_atom": 16.35, "magnetic_order": "none", "dimensions_of_bonding": 3, "is_polar": false, "nearest_neighbours_Å": {"Nb–Ru": 2.74, "Nb–Nb": 2.76}, "neighbours": {"Nb1": "8 Nb (2 at 2.76 and 6 at 2.77 Å) and 6 Ru at 3.21 Å", "Nb2": "8 Nb (2 at 2.76 and 6 at 3.20 Å) and 6 Ru at 2.76 Å", "Nb3": "5 Ru (1 at 2.74, 3 at 2.78 and 1 at 2.79 Å) and 9 Nb (3 at 2.77 and 6 at 3.20 Å)", "Ru": "11 Nb (8 at 2.74 to 2.79 and 3 at 3.21 Å) and 3 Ru at 3.17 Å"}, "lowest_mixture_of_other_formulas": [{"formula": "Nb3Ru", "space_group": "P4/mmm", "share_of_atoms": 0.667, "formation_energy_eV_per_atom": -0.247, "structure_is_from": "OQMD"}, {"formula": "NbRu", "space_group": "Immm", "share_of_atoms": 0.333, "formation_energy_eV_per_atom": -0.309, "structure_is_by_analogy": true}], "energy_above_that_mixture_meV_per_atom": -8}, "structure": {"cell": {"a": 4.529, "c": 5.524}, "sites": [["Nb", "1a", 0, 0, 0], ["Nb", "1b", 0, 0, 0.5], ["Nb", "2d", "1/3", "2/3", 0.1674], ["Ru", "2d", "1/3", "2/3", 0.6627]], "relaxed_in": "r²SCAN", "before_relaxation": {"source": "a calculated one from the Open Quantum Materials Database", "space_group": "P-3m1", "cell": {"a": 4.549, "c": 5.555}, "sites": [["Nb", "1a", 0, 0, 0], ["Nb", "1b", 0, 0, 0.5], ["Nb", "2d", "1/3", "2/3", 0.1673], ["Ru", "2d", "1/3", "2/3", 0.6637]]}}, "notes_on_the_results": {"notes": ["Another structure of this formula, one from the Materials Project in space group Fmmm, lies 172 meV per atom above the crystal.", "The relaxed crystal is itself among the listed phases, one from OQMD.", "No lower state came from starting with parallel spins."]}, "run_times": {"relaxation_and_ground_state": ["The learned potential PET-MAD, first guess at the structure, which DFT may not use (6 atoms): 9 s on 4 vCPUs (Intel Xeon).", "r²SCAN single point, 5 runs (6 atoms): from 5 s (448 k-points, light settings) to 11 s (972 k-points) on 4 vCPUs (AMD EPYC), summing to 37 s.", "r²SCAN relaxation (6 atoms, 448 k-points, 6 steps): 19 s on 4 vCPUs (AMD EPYC).", "r²SCAN relaxation (6 atoms, 972 k-points, 5 steps): 6 s on 16 vCPUs (AMD EPYC).", "r²SCAN single point with band energies (6 atoms, 525 k-points, bands at 231 k-points): 13 s on 4 vCPUs (AMD EPYC).", "Together these used 6.8 vCPU-minutes."]}}